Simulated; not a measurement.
{"formula": "MgO", "crystal": "MgO", "space_group": "Fm-3m", "property": "how much a point defect lowers the lattice thermal conductivity", "of": {"defect": "F between the atoms", "charge": -1, "unpaired_electrons": 0, "masses_amu": {"F": 19.0}, "1e20_per_cm3_as_percent_of_the_atoms": 0.092}, "series": ["Defects between the atoms in MgO, at a charge of −1, as scatterers of heat", "F between the atoms in MgO, at each charge, as a scatterer of heat", "F between the atoms in different crystals, at a charge of −1, as a scatterer of heat"], "method": {"programs": "VASP 6.6.1 for the forces, phono3py 4.13 for three-phonon scattering and the Boltzmann equation, FourPhonon 1.3 for four-phonon scattering, and our own scripts for the sum over the three lowest branches, isotope scattering (by Tamura's formula), relaxations, force constants and T-matrix", "steps": ["The defect's spin and starting structure were taken from a separate search of ours in VASP, among several structures. By that search's energies in r²SCAN, set against HSE06's band edges, this is its stable charge for Fermi levels from 2.95 to 6.54 eV above the valence-band top, in a gap of 6.54 eV.", "It was relaxed in r²SCAN in supercells of 64 and 216 sites, and from r²SCAN's structure in HSE06 and in PBEsol in 64, each at that method's own lattice constants, in a uniform background charge. Since one k-point can distort a defect in the small supercell, r²SCAN relaxed it there with 4 symmetric ones, and the force that one alone then leaves was taken out of the other two methods' relaxations. Its distances and stretching constants are given for the large supercell in r²SCAN, and for the small one in the other two.", "In each of those, force constants were calculated for the guest and its first neighbours, and for any far-moved or spin-bearing atoms and their neighbours, by moves of ±0.02 Å, with symmetry used for equivalent atoms. HSE06 and PBEsol take the change from the small supercell to the large one from r²SCAN. Further out, to about 8 Å, the change in the force constants comes from the defect's strain and the pure crystal's third-order constants.", "Each phonon's rate of scattering is the T-matrix's, which holds to all orders for one defect in an endless crystal (after Mingo and others, 2010). It's averaged over the defect's orientations, multiplied by the concentration, and added to the phonon's other rates. A rate that is given for a frequency is a weighted mean over the phonons within about 12% of it, each scaled to it as the fourth power (or within about 20% and as the square, for the pure crystal's). So near a sharp resonance it can be far from the rate at that very frequency. Mass and bonds interfere, so their separate parts don't add up to the whole. A resonance here is a frequency at which one scattering channel's phase shift rises through an odd multiple of π/2, where that channel scatters as strongly as it can. It may be sharp or very broad, and is counted only if the shift goes on by at least 0.1π before it falls back. The shifts are found with the crystal's spectrum smoothed over about 0.2% of its highest frequency, so a resonance that needs a sharper feature of that spectrum, such as a flat band's edge, isn't counted. In 200 tests on coarser grids of frequencies and wavevectors, 96% gave the same result within 3%. In the others the lowest resonance moved by up to 60%, or was found on only one grid.", "The pure crystal was relaxed in each method, at 0 K and with no thermal expansion. HSE06's was relaxed in r²SCAN with the hybrid's change in the forces and stress added, as found in a supercell of 64 atoms.", "Its harmonic force constants come from moving each atom by ±0.02 Å, in r²SCAN in a supercell of 216 atoms. HSE06's and PBEsol's are those, plus the method's own difference from r²SCAN in 64 atoms. Each supercell has one k-point, away from Γ, and a cutoff of 420 eV. The dipoles' long-range part has VASP's Born charges in PBEsol, and the electronic permittivity in r²SCAN from our DFT code. It's multiplied by 1.01 in HSE06 and 0.92 in PBEsol, as fitted to their distant force constants.", "Its third- and fourth-order constants were fitted to the forces in small, randomly shaken supercells, in r²SCAN and in PBEsol. HSE06 has no fit of its own. It takes r²SCAN's, with the third order multiplied by 0.98, the ratio of the two methods' cubic forces in one shaken supercell.", "The conductivity is the lattice's alone, with three-phonon, four-phonon and natural isotope scattering, and is a mean over directions unless one is named. Relaxation times were summed over a mesh of 29,791 wavevectors, except in the three lowest branches, which our own script summed over 6,000 distinct ones that crowd towards Γ. There the three- and four-phonon rates are interpolated, with the three-phonon ones near Γ calculated on meshes two and four times as fine. For longer waves than were calculated, both are taken to fall as the square of the frequency. What the full solution of the Boltzmann equation adds to the relaxation times' result was taken from a mesh of 9,261 wavevectors, and the tunnelling between branches was added."], "known_error": "This method missed our pass mark against measurements at 300 K. For 11 impurities that give few free carriers, r²SCAN's added thermal resistivity is typically off by a factor of 1.6, either way, where the mark was 1.5. The worst three are off by 2.5 to 3, and the conductivity itself typically by 22%. Of 21 pairs of their samples that differ clearly, 15 are in the right order. A twelfth impurity gave no result. No oxide or interstitial is in that check. It's much worse for dopants that give free carriers. For five in Si, 3C-SiC and GaN, the measured added resistivity is typically four times r²SCAN's, and can be far more, probably because the carriers' own scattering is left out. So these values aren't those of a crystal with that many free carriers. The change in the force constants is cut off beyond the nearest atoms, in every method alike. Against r²SCAN's own forces for a frozen sound wave, on ten dopants, that put the bonds' part of the scattering off by about 10% in the middle of the acoustic band, and by a typical factor of 1.5 (2.7 at worst) at the lowest frequencies tested, either way. Against published calculations of 12 defects, r²SCAN's added resistivity is within 40% for nine. For three shallow dopants it's about two to four times smaller than theirs, which we haven't explained."}, "results": {"r²SCAN": {"mean_conductivity_at_300_K_without_free_carriers_W_per_m_K": {"pure": 50.4, "1e17 per cm³": 50.3, "1e18 per cm³": 49.8, "1e19 per cm³": 46.1, "1e20 per cm³": 30.8, "1e21 per cm³": 9.72}, "defects_per_cm3_that_lower_it_by": {"a tenth": 1.2e+19, "half": 1.7e+20}, "with_1e20_defects_per_cm3": {"fall_at_300_K_percent": 39, "added_thermal_resistivity_at_300_K_m_K_per_kW": 13, "conductivity_at_300_K_with_part_of_the_scattering_W_per_m_K": {"the change of the bonds alone, as if the guest had no mass": 29.9}, "other_conductivities_W_per_m_K": {"at 200 K": {"pure": 81.8, "with_defects": 38.1}, "at 400 K": {"pure": 36.0, "with_defects": 25.0}, "at 600 K": {"pure": 22.3, "with_defects": 17.4}, "with boundaries that limit free paths to 20 nm, at 300 K": {"pure": 19.7, "with_defects": 15.1}, "with boundaries that limit free paths to 100 nm, at 300 K": {"pure": 32.9, "with_defects": 22.2}, "with boundaries that limit free paths to 1000 nm, at 300 K": {"pure": 44.2, "with_defects": 27.2}}, "below_which_half_of_the_heat_is_carried_by_relaxation_times_at_300_K": {"frequency_THz": {"pure": 6.9}, "free_path_nm": {"pure": 33}}, "mean_scattering_rates_of_phonons_at_300_K_per_ns": {"2 THz": {"by_the_defects": 540, "by_their_bonds_alone": 540, "in_the_pure_crystal": 55}, "3 THz": {"by_the_defects": 600, "by_their_bonds_alone": 600, "in_the_pure_crystal": 140}, "4 THz": {"by_the_defects": 480, "by_their_bonds_alone": 310, "in_the_pure_crystal": 300}, "6 THz": {"by_the_defects": 330, "by_their_bonds_alone": 390, "in_the_pure_crystal": 330}, "8 THz": {"by_the_defects": 160, "by_their_bonds_alone": 160, "in_the_pure_crystal": 370}, "12 THz": {"by_the_defects": 210, "by_their_bonds_alone": 220, "in_the_pure_crystal": 540}}}, "lowest_resonance": {"frequency_THz": 2.5}, "the_guest's_neighbours": [{"to": "4 Mg", "distance_Å": 1.87, "stretching_constant_eV_per_Å2": 9.2}, {"to": "4 O", "distance_Å": 2.17, "stretching_constant_eV_per_Å2": 10.5}], "principal_stiffnesses_against_moving_that_atom_alone_eV_per_Å2": {"F": [22.2, 22.2, 22.2]}}, "HSE06": {"mean_conductivity_at_300_K_without_free_carriers_W_per_m_K": {"pure": 51.2, "1e17 per cm³": 51.1, "1e18 per cm³": 50.5, "1e19 per cm³": 46.3, "1e20 per cm³": 30.5, "1e21 per cm³": 9.38}, "defects_per_cm3_that_lower_it_by": {"a tenth": 1e+19, "half": 1.6e+20}, "with_1e20_defects_per_cm3": {"fall_at_300_K_percent": 40, "added_thermal_resistivity_at_300_K_m_K_per_kW": 13, "conductivity_at_300_K_with_part_of_the_scattering_W_per_m_K": {"the change of the bonds alone, as if the guest had no mass": 29.7}, "other_conductivities_W_per_m_K": {"at 200 K": {"pure": 83.3, "with_defects": 37.4}, "at 400 K": {"pure": 36.7, "with_defects": 24.9}, "at 600 K": {"pure": 22.6, "with_defects": 17.4}, "with boundaries that limit free paths to 20 nm, at 300 K": {"pure": 19.8, "with_defects": 15.2}, "with boundaries that limit free paths to 100 nm, at 300 K": {"pure": 33.2, "with_defects": 22.3}, "with boundaries that limit free paths to 1000 nm, at 300 K": {"pure": 44.8, "with_defects": 27.1}}, "below_which_half_of_the_heat_is_carried_by_relaxation_times_at_300_K": {"frequency_THz": {"pure": 6.8}, "free_path_nm": {"pure": 34}}, "mean_scattering_rates_of_phonons_at_300_K_per_ns": {"2 THz": {"by_the_defects": 1100, "by_their_bonds_alone": 1100, "in_the_pure_crystal": 53}, "3 THz": {"by_the_defects": 500, "by_their_bonds_alone": 500, "in_the_pure_crystal": 130}, "4 THz": {"by_the_defects": 550, "by_their_bonds_alone": 290, "in_the_pure_crystal": 290}, "6 THz": {"by_the_defects": 290, "by_their_bonds_alone": 340, "in_the_pure_crystal": 330}, "8 THz": {"by_the_defects": 160, "by_their_bonds_alone": 160, "in_the_pure_crystal": 370}, "12 THz": {"by_the_defects": 210, "by_their_bonds_alone": 220, "in_the_pure_crystal": 540}}}, "lowest_resonance": {"frequency_THz": 2.2}, "the_guest's_neighbours": [{"to": "4 Mg", "distance_Å": 1.87, "stretching_constant_eV_per_Å2": 9.0}, {"to": "4 O", "distance_Å": 2.16, "stretching_constant_eV_per_Å2": 10.8}], "principal_stiffnesses_against_moving_that_atom_alone_eV_per_Å2": {"F": [21.3, 21.3, 21.3]}}, "PBEsol": {"mean_conductivity_at_300_K_without_free_carriers_W_per_m_K": {"pure": 50.5, "1e17 per cm³": 50.5, "1e18 per cm³": 50.0, "1e19 per cm³": 46.4, "1e20 per cm³": 30.8, "1e21 per cm³": 9.6}, "defects_per_cm3_that_lower_it_by": {"a tenth": 1.3e+19, "half": 1.7e+20}, "with_1e20_defects_per_cm3": {"fall_at_300_K_percent": 39, "added_thermal_resistivity_at_300_K_m_K_per_kW": 13, "conductivity_at_300_K_with_part_of_the_scattering_W_per_m_K": {"the change of the bonds alone, as if the guest had no mass": 30.1}, "other_conductivities_W_per_m_K": {"at 200 K": {"pure": 81.1, "with_defects": 37.8}, "at 400 K": {"pure": 36.2, "with_defects": 25.0}, "at 600 K": {"pure": 22.3, "with_defects": 17.5}, "with boundaries that limit free paths to 20 nm, at 300 K": {"pure": 20.0, "with_defects": 15.3}, "with boundaries that limit free paths to 100 nm, at 300 K": {"pure": 33.5, "with_defects": 22.5}, "with boundaries that limit free paths to 1000 nm, at 300 K": {"pure": 44.8, "with_defects": 27.5}}, "below_which_half_of_the_heat_is_carried_by_relaxation_times_at_300_K": {"frequency_THz": {"pure": 6.9}, "free_path_nm": {"pure": 30}}, "mean_scattering_rates_of_phonons_at_300_K_per_ns": {"2 THz": {"by_the_defects": 520, "by_their_bonds_alone": 520, "in_the_pure_crystal": 55}, "3 THz": {"by_the_defects": 560, "by_their_bonds_alone": 560, "in_the_pure_crystal": 150}, "4 THz": {"by_the_defects": 500, "by_their_bonds_alone": 290, "in_the_pure_crystal": 290}, "6 THz": {"by_the_defects": 280, "by_their_bonds_alone": 330, "in_the_pure_crystal": 310}, "8 THz": {"by_the_defects": 150, "by_their_bonds_alone": 150, "in_the_pure_crystal": 350}, "12 THz": {"by_the_defects": 220, "by_their_bonds_alone": 220, "in_the_pure_crystal": 550}}}, "lowest_resonance": {"frequency_THz": 2.5}, "the_guest's_neighbours": [{"to": "4 Mg", "distance_Å": 1.88, "stretching_constant_eV_per_Å2": 8.7}, {"to": "4 O", "distance_Å": 2.17, "stretching_constant_eV_per_Å2": 10.1}], "principal_stiffnesses_against_moving_that_atom_alone_eV_per_Å2": {"F": [20.3, 20.3, 20.3]}}}, "agreement": "At 300 K, 1e20 of these defects per cm³ lower the mean conductivity by 39% in r²SCAN, 40% in HSE06 and 39% in PBEsol. So the methods agree closely on the added resistivity, whose largest value is 1.05 times the smallest. The lowest resonance is at 2.5 THz in r²SCAN, 2.2 THz in HSE06 and 2.5 THz in PBEsol.", "structure": {"host": {"cell_in_Å": {"r²SCAN": {"a": 4.193}, "HSE06": {"a": 4.197}, "PBEsol": {"a": 4.208}}, "sites_in_r²SCAN": [["Mg", "4a", 0.0, 0.0, 0.0], ["O", "4b", 0.5, 0.5, 0.5]], "starting_structure": "a measured one from the Crystallography Open Database"}, "the_guest's_place_in_r²SCAN_as_fractions_of_the_cell": [0.25, 0.25, 0.75], "nearby_atoms_in_r²SCAN_in_Å_from_the_guest_with_x_along_a_and_y_in_the_plane_of_a_and_b": [["F", 0.0, 0.0, 0.0], ["Mg", -1.08, -1.08, 1.08], ["Mg", 1.08, 1.08, 1.08], ["Mg", -1.08, 1.08, -1.08], ["Mg", 1.08, -1.08, -1.08], ["O", -1.26, 1.26, 1.26], ["O", 1.25, -1.26, 1.26], ["O", -1.25, -1.26, -1.26], ["O", 1.25, 1.26, -1.26]]}, "notes": {"on all the methods": ["These values are for this defect alone, spread at random, with no clusters or precipitates. The higher concentrations may be far more than the crystal can dissolve.", "A charged defect comes with free carriers or with other defects that balance its charge, and their own scattering is left out, as is any heat that carriers conduct. For a shallow dopant, the free carriers can scatter more than the dopant does.", "The charge's pull on the ions is included only within the supercell. In 16 tests in r²SCAN, carrying it on to 11 Å by Coulomb's law typically raised the added resistivity by about 10% (from −4 to +21%), so it's probably a little low here, unless other charges screen that pull. The rates at the lowest frequencies typically rose by half, and at most nearly threefold, while some others fell. In 56 more tests it moved the lowest resonance by over 10% in about a tenth, and at most by a factor of two.", "Spin–orbit coupling is left out.", "In r²SCAN, the added resistivity at 1e20 per cm³ changes by under 0.1% without the finest mesh of wavevectors, by relaxation times.", "The pure crystal's own force constants and scattering rates were calculated once beforehand, in 138 core-hours, which the runs below leave out.", "VASP prints its BRMIX warning once in a charged cell's first, rough run, since that starts from neutral atoms' density. That one is harmless."]}, "run_times": ["r²SCAN relaxation in VASP, 2 runs (65 to 217 atoms): 668 to 1,126 s each on 32 vCPUs (AMD EPYC, Intel Xeon).", "r²SCAN relaxation in VASP (65 atoms): 55 s on 16 vCPUs (AMD EPYC).", "r²SCAN force constants in VASP (65 atoms): 578 s on 16 vCPUs (AMD EPYC).", "the change in the force constants, and the supercell's stability, 4 runs: 2 s each on 4 vCPUs (AMD EPYC, Intel Xeon).", "r²SCAN force constants in VASP, 2 runs (217 atoms): 1,654 to 1,819 s each on 32 vCPUs (AMD EPYC, Intel Xeon).", "the T-matrix, and the Boltzmann equation in phono3py, 3 runs: 324 to 414 s each on 16 vCPUs (AMD EPYC, Intel Xeon).", "the scattering's phase shifts, for any resonances, 3 runs: 102 to 117 s each on 16 vCPUs (AMD EPYC).", "HSE06 relaxation in VASP (65 atoms): 241 s on 16 vCPUs (AMD EPYC).", "HSE06 force constants in VASP (65 atoms): 1,001 s on 16 vCPUs (AMD EPYC).", "PBEsol relaxation in VASP (65 atoms): 32 s on 16 vCPUs (Intel Xeon).", "PBEsol force constants in VASP (65 atoms): 230 s on 16 vCPUs (Intel Xeon)."]}